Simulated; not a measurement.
{"formula": "NaAgHg2Cl6", "space_group": "C2/c", "property": "Bader charges", "method": {"name": "r²SCAN+rVV10, with Bader's analysis of the density", "program": "our DFT code", "known_error": "In our tests on over 100 crystals, our DFT code's and VASP's mean charges of an element differed by 0.01 e in the median, and by about 0.3 e at most, in perchlorates, where our DFT code's match a calculation with all the electrons."}, "notes": ["Sites are numbered by element in the order of the structure's list, and are given only where an element's atoms differ by 0.05 e or more.", "A Bader charge is not an oxidation state: in a salt it's usually smaller, and in an alloy it also counts how the atoms share the space.", "Our own script averages the atoms' charges, and gives any maximum of the density on a bond between two like atoms of a non-metal or metalloid to those atoms.", "The values leave out spin–orbit coupling.", "The remaining notes are on the crystal's structure and ground state.", "r²SCAN+rVV10 puts Cu's and Ag's filled d levels too high, so such a compound's gap is typically 1 to 2 eV too narrow, and can close."], "values": {"mean_charges_e": {"Na": 0.89, "Ag": 0.65, "Hg": 0.92, "Cl": -0.56}, "charges_of_unlike_sites_e": {"Cl1": -0.54, "Cl2": -0.55, "Cl3": -0.6}, "mean_basin_volumes_Å3": {"Na": 9.6, "Ag": 19.0, "Hg": 23.2, "Cl": 29.9}}, "structure": {"cell": {"a": 13.58, "b": 11.06, "c": 6.906, "beta": 94.46}, "sites": [["Na", "4e", 0, 0.2033, 0.25], ["Ag", "4e", 0, 0.5929, 0.25], ["Hg", "8f", 0.2279, 0.115, 0.7481], ["Cl", "8f", 0.1042, 0.4076, 0.1032], ["Cl", "8f", 0.1234, 0.2652, 0.5759], ["Cl", "8f", 0.1517, 0.0822, 0.096]], "relaxed_in": "r²SCAN+rVV10", "starting_structure": "a calculated one from the Alexandria database"}, "ground_state": {"method": "r²SCAN+rVV10", "program": "our DFT code", "energy_above_hull_meV_per_atom": 40, "magnetic_order": "none"}, "run_times": {"this_property": ["Our DFT code, r²SCAN+rVV10 single point with Bader charges (20 atoms, 90 k-points): 23 s on 16 vCPUs (Intel Xeon)."]}}